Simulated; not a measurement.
{"formula": "Ti4MnRh5", "space_group": "P4/mmm", "property": "Bader charges", "method": {"name": "r²SCAN, with Bader's analysis of the density", "program": "our DFT code", "known_error": "In our tests on over 100 crystals, our DFT code's and VASP's mean charges of an element differed by 0.01 e in the median, and by about 0.3 e at most, in perchlorates, where our DFT code's match a calculation with all the electrons."}, "notes": ["Sites are numbered by element in the order of the structure's list, and are given only where an element's atoms differ by 0.05 e or more.", "A Bader charge is not an oxidation state: in a salt it's usually smaller, and in an alloy it also counts how the atoms share the space.", "Our own script averages the atoms' charges, and gives any maximum of the density on a bond between two like atoms of a non-metal or metalloid to those atoms.", "Electrons between the atoms, as in an electride, count as an atom's unless the density has a maximum there.", "The remaining notes are on the crystal's structure and ground state.", "r²SCAN can give a metal moments that are too large, or that the real one lacks, and can choose the wrong order."], "caution": "The crystal's structure or ground state is in some doubt; see the notes after the results.", "structure": {"cell": {"a": 3.129, "c": 14.954}, "sites": [["Ti", "2g", 0, 0, 0.1966], ["Ti", "2g", 0, 0, 0.3999], ["Mn", "1a", 0, 0, 0], ["Rh", "1d", 0.5, 0.5, 0.5], ["Rh", "2h", 0.5, 0.5, 0.1035], ["Rh", "2h", 0.5, 0.5, 0.3001]], "relaxed_in": "r²SCAN", "starting_structure": "a calculated one from the Alexandria database"}, "values": {"mean_charges_e": {"Ti": 1.48, "Mn": 0.74, "Rh": -1.33}, "charges_of_unlike_sites_e": {"Rh1": -1.45, "Rh2": -1.18, "Rh3": -1.41}, "mean_basin_volumes_Å3": {"Ti": 9.4, "Mn": 11.3, "Rh": 19.5}}, "ground_state": {"method": "r²SCAN", "program": "our DFT code", "energy_above_hull_meV_per_atom": 25, "magnetic_order": "ferromagnetic", "kind_of_order_is_decided_in_this_method": false}, "notes_on_the_results": {"notes": ["The remaining notes are on the crystal's structure and ground state.", "The magnetic order is undecided, since the lowest states are too close to rank with confidence."]}, "run_times": {"this_property": ["Our DFT code, r²SCAN single point with Bader charges (10 atoms, 576 k-points, spin-polarised): 66 s on 4 vCPUs (AMD EPYC)."]}}